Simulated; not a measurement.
{"formula": "BeSiAsP", "space_group": "I2_12_12_1", "property": "surface energy and band edges", "of": {"face": "(1 1 0)", "terminations": ["BeSiAs2, with BeSiP2 at 1.85 Å beneath it as cut", "BeSiP2, with BeSiAs2 at 1.85 Å beneath it as cut"]}, "method": {"name": "r²SCAN on a slab, with HSE06 for the band edges that are marked so", "program": "dft", "known_error": "In our tests on ten faces, ionisation energies were on average 0.4 eV off in HSE06 and 0.8 in r²SCAN, and up to 1.1 and 1.7 too low (MgO), and seven faces' affinities 0.3 and 0.4 eV off on average, and up to 0.9 and 1.2; the surface energy is untested."}, "notes": ["The band edges are the crystal's own, and leave out the face's states in the gap, which either side may hold.", "The cut breaks 2.6 Be–As (2.24 Å), 2.6 Be–P (2.19 Å), 2.6 Si–As (2.34 Å) and 2.6 Si–P (2.27 Å) bonds per nm², for the two new faces together.", "The slab's two sides differ, so its energy and stress are their means, and any pair of numbers is in the order of the terminations.", "The slab is bare and stoichiometric. A learned potential (PET-OMat) chose its cut and starting positions, from which r²SCAN relaxed it, with its middle held. A reconstruction may have been missed.", "The remaining notes are on the crystal's structure and ground state.", "The gap in r²SCAN is typically 20 to 30% too narrow, by our tests."], "values": {"mean_surface_energy_J_per_m2": 1.09, "ionisation_energy_eV": [5.53, 5.52], "electron_affinity_eV": [4.37, 4.36], "ionisation_energy_hse06_eV": [5.75, 5.75], "electron_affinity_hse06_eV": [4.23, 4.22], "empty_surface_states_below_conduction_bottom_eV": 0.52, "mean_tensile_surface_stress_averaged_over_directions_N_per_m": 0.7, "outer_atoms_move_out_from_slab_middle_A": [{"As": {"least": 0.12, "greatest": 0.37}, "Be": -0.45, "Si": -0.44}, {"P": {"least": 0.02, "greatest": 0.21}, "Be": -0.37, "Si": -0.4}]}, "structure": {"cell": {"a": 5.221, "b": 5.233, "c": 10.416}, "sites": [["Be", "4c", 0, 0.25, 0.119], ["Si", "4c", 0, 0.25, 0.6213], ["As", "4a", 0.7692, 0, 0.25], ["P", "4b", 0.25, 0.0107, 0]], "relaxed_in": "r²SCAN", "starting_structure": "a calculated one from the Open Quantum Materials Database", "slab": {"atoms": 40, "thickness_A": 18.5, "surface_cell": {"a": 6.39, "b": 6.39, "gamma": 109.3}}}, "ground_state": {"method": "r²SCAN", "program": "dft", "energy_above_hull_meV_per_atom": 8, "magnetic_order": "none"}, "run_times": {"this_property": ["The learned potential PET-OMat, first guess at the structure, which DFT may not use (8 atoms): 10 s on 4 vCPUs (Intel Xeon).", "The learned potential PET-OMat, screening and relaxations of candidate slabs, 3 runs (at most 128 atoms): from 44 s (1 face) to 3.3 min (14 faces) on 16 vCPUs (AMD EPYC), summing to 5.1 min.", "r²SCAN single point, 27 runs: from 8 s (24 atoms, 16 k-points, cell with vacuum) to 2.6 min (80 atoms, 54 k-points, cell with vacuum) on 16 vCPUs (AMD EPYC), summing to 19 min.", "r²SCAN single point, 8 runs: from 8 s (8 atoms, 96 k-points) to 30 s (16 atoms, 144 k-points) on 4 vCPUs (AMD EPYC), summing to 2.1 min.", "r²SCAN relaxation in a fixed cell, 11 runs (cell with vacuum): from 16 s (24 atoms, 9 k-points, 6 steps) to 94 s (40 atoms, 42 k-points, 7 steps) on 16 vCPUs (AMD EPYC), summing to 7.2 min.", "r²SCAN single point with band energies, 4 runs (cell with vacuum): from 51 s (40 atoms, 25 k-points, bands at 20 k-points) to 92 s (80 atoms, 18 k-points, bands at 18 k-points) on 16 vCPUs (AMD EPYC), summing to 5.2 min.", "r²SCAN single point with band energies, 2 runs (8 atoms, bands at 1 k-point): 6 s (48 k-points) and 8 s (5×5×5 k-mesh) on 4 vCPUs (AMD EPYC).", "HSE06 single point with band energies, 2 runs (8 atoms, 5×5×5 k-mesh): 11 s (bands at 1 k-point) and 13 s (bands at 2 k-points) on 16 vCPUs (AMD EPYC).", "HSE06 single point, 5 runs (cell with vacuum): from 27 s (24 atoms, 9 k-points) to 2.2 min (48 atoms, 8 k-points) on 16 vCPUs (AMD EPYC), summing to 6.5 min.", "Together these used 12 vCPU-hours.", "These runs were for 6 cuts of its faces together."]}}